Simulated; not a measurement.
{"formula": "Al2CS", "space_group": "P-4m2", "property": "lattice thermal conductivity", "of": {"temperature_K": 300}, "method": {"name": "the phonons' Boltzmann equation with three-phonon, four-phonon and isotope scattering, and wave-like tunnelling between branches, on forces from r²SCAN", "program": "The DFT code, phono3py 4.13 and FourPhonon 1.3, with our own scripts for the force constants", "known_error": "In our test of r²SCAN near 300 K on 44 crystals that are bonded in three dimensions, it lay typically 13% above single crystals' measured values and 50% above polycrystals', and one in ten was off by a factor of 2."}, "notes": ["The conductivity is a mean over directions, for the perfect lattice as it is at 0 K, whether or not that survives to this temperature.", "The force constants were fitted to the forces in 128 randomly displaced supercells, with Born charges found by perturbation theory with r²SCAN.", "The strongest bonds set the cubic forces' share, which says little of a loosely held atom.", "The carriers' medians are weighted by the heat that each mode carries, and that of the free path needn't be the product of the other two. These medians follow whichever modes still carry the heat, so more scattering can raise them.", "Branches are counted from the lowest at each wavevector.", "The phonons' mesh has 3,179 wavevectors, and a listed mode's share of the heat is that of all its equivalent wavevectors together. The modes nearest Γ also stand for the longer waves that the mesh misses, so their shares, and those of the lowest frequencies, depend on the mesh.", "The grains' walls are taken to scatter every phonon. The values by axis within one grain include tunnelling.", "The crystal is taken as perfectly ordered, and any mixing of its elements on one kind of site, as in a solid solution, would usually lower the conductivity, and greatly if their masses differ widely.", "Wavevectors q are in the reciprocal axes of the conventional cell."], "caution": "The crystal's structure or ground state is in some doubt; see the notes after the results.", "values": {"conductivity_W_per_m_K": 93, "conductivity_by_axis_W_per_m_K": {"a": 110, "b": 110, "c": 67}, "isotopically_pure_conductivity_W_per_m_K": 95, "conductivity_in_100_nm_grains_W_per_m_K": 40, "conductivity_by_axis_within_one_100_nm_grain_W_per_m_K": {"a": 46, "b": 46, "c": 29}, "frequency_below_which_heat_is_carried_in_100_nm_grains_cm-1": {"50%": 191, "90%": 316}, "percent_of_heat_by_the_lowest_three_branches_in_100_nm_grains": 70, "lattice_thermal_diffusivity_mm2_per_s": 47, "isochoric_heat_capacity_MJ_per_m3_K": 1.99, "heat_carriers": {"median_free_path_nm": 130, "median_speed_km_per_s": 4.6, "median_lifetime_ps": 27, "percent_of_heat_capacity_that_carries_half_the_heat": 4.3}, "frequency_below_which_heat_is_carried_cm-1": {"50%": 143, "90%": 265}, "percent_of_heat_by_frequency_cm-1": {"0 to 50": 5, "50 to 100": 22, "100 to 150": 25, "150 to 200": 20, "200 to 250": 15, "250 to 300": 6, "300 to 350": 4, "over 350": 3}, "percent_of_heat_by_branch": {"1": 28, "2": 26, "3": 28, "4": 9, "5": 6, "6": 2, "7 to 12": 2}, "modes_that_carry_the_most_heat": [{"branch": 3, "at": "q = (1/17, 0, 0)", "equivalent_wavevectors": 4, "frequency_cm-1": 56, "speed_km_per_s": 9.6, "lifetime_ps": 250, "percent_of_heat": 3.7}, {"branch": 2, "at": "q = (1/17, 0, 1/11)", "equivalent_wavevectors": 8, "frequency_cm-1": 43, "speed_km_per_s": 5.1, "lifetime_ps": 240, "percent_of_heat": 1.8}, {"branch": 3, "at": "q = (1/17, 1/17, 0)", "equivalent_wavevectors": 4, "frequency_cm-1": 65, "speed_km_per_s": 8.1, "lifetime_ps": 130, "percent_of_heat": 1.2}, {"branch": 3, "at": "q = (2/17, 1/17, 1/11)", "equivalent_wavevectors": 16, "frequency_cm-1": 127, "speed_km_per_s": 8.8, "lifetime_ps": 37, "percent_of_heat": 1.2}, {"branch": 3, "at": "q = (1/17, 0, 1/11)", "equivalent_wavevectors": 8, "frequency_cm-1": 79, "speed_km_per_s": 9.5, "lifetime_ps": 45, "percent_of_heat": 1.2}, {"branch": 1, "at": "q = (2/17, 1/17, 0)", "equivalent_wavevectors": 8, "frequency_cm-1": 68, "speed_km_per_s": 7.1, "lifetime_ps": 100, "percent_of_heat": 1.2}, {"branch": 2, "at": "q = (1/17, 1/17, 0)", "equivalent_wavevectors": 4, "frequency_cm-1": 53, "speed_km_per_s": 6.3, "lifetime_ps": 200, "percent_of_heat": 1.1}, {"branch": 3, "at": "q = (2/17, 1/17, 0)", "equivalent_wavevectors": 8, "frequency_cm-1": 112, "speed_km_per_s": 8.6, "lifetime_ps": 65, "percent_of_heat": 1.1}], "heat_capacity_weighted_anharmonic_linewidth_percent_of_frequency": 0.29, "cubic_forces_at_classical_thermal_displacements_percent_of_harmonic": 15, "four_phonon_percent_of_heat_carrying_phonons_scattering": 5, "tunnelling_percent_of_conductivity": 0}, "structure": {"cell": {"a": 3.443, "c": 5.131}, "sites": [["Al", "2g", 0, 0.5, 0.1885], ["C", "1a", 0, 0, 0], ["S", "1c", 0.5, 0.5, 0.5]], "relaxed_in": "r²SCAN", "starting_structure": "a calculated one from the Open Quantum Materials Database"}, "ground_state": {"method": "r²SCAN", "program": "dft", "energy_above_hull_meV_per_atom": 48, "magnetic_order": "none"}, "notes_on_the_results": {"notes": ["The conductivity would be 6% higher without four-phonon scattering, and 5% lower in the relaxation-time approximation.", "Our own correction for the longest sound waves, which phono3py's mesh samples poorly, gives 6% of the conductivity.", "By the fitted force constants, the lowest optical mode at Γ is 237 cm⁻¹, moving the atoms mostly perpendicular to c, with 60% of its kinetic energy on Al, 27% on S and 13% on C; and the lowest mode of the waves that double the cell, at Z, is 137 cm⁻¹, moving the atoms mostly perpendicular to c, with 67% of its kinetic energy on Al, 22% on S and 11% on C. A mode can be low because its atoms are heavy, so these shares needn't show which atom is held most loosely.", "A separate calculation of its harmonic spectrum, by frozen waves, found no imaginary mode at its own wavevectors.", "The remaining notes are on the crystal's structure and ground state.", "The crystal lies 48 meV per atom above another structure of this formula, one from OQMD in space group I-42d.", "At its size, the gap in r²SCAN is typically 20 to 40% too narrow, by our tests, and can be under half the real one."]}, "run_times": {"this_property": ["Drawing of randomly displaced supercells: 1 s on 4 vCPUs (Intel Xeon).", "r²SCAN single point, 128 runs: from 5 s (16 atoms, 24 k-points) to 16 s (32 atoms, 18 k-points) on 4 vCPUs (AMD EPYC), summing to 21 min.", "r²SCAN single point, 4 runs (32 atoms): from 7 s (36 k-points) to 7 s (3×3×3 k-mesh) on 16 vCPUs (AMD EPYC), summing to 28 s.", "r²SCAN DFPT permittivity and Born charges with their ground state (4 atoms, 256 k-points, further k-points of its own for the field's response): 18 s on 4 vCPUs (AMD EPYC).", "phono3py and FourPhonon, phonon Boltzmann transport with three-phonon scattering and randomly sampled four-phonon processes, after a fit of force constants to given forces (4 atoms, 3,179 three-phonon q-points): 4.0 min on 16 vCPUs (AMD EPYC).", "Together these used 2.6 vCPU-hours."]}}